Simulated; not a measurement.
{"formula": "Ba2Ca2Bi2O", "space_group": "I4/mmm", "property": "surface energy and band edges", "of": {"face": "(0 0 1)", "termination": "Ba, with Bi at 0.64 Å beneath it as cut"}, "method": {"name": "r²SCAN+rVV10 on a slab, with HSE06 for the band edges that are marked so", "program": "dft", "known_error": "In our tests on ten faces, ionisation energies were on average 0.4 eV off in HSE06 and 0.8 in r²SCAN, and up to 1.1 and 1.7 too low (MgO), and seven faces' affinities 0.3 and 0.4 eV off on average, and up to 0.9 and 1.2; the surface energy is untested."}, "notes": ["The cut breaks 8.2 Ba–Bi (3.71 Å) bonds per nm², for the two new faces together.", "The slab is bare and stoichiometric. A learned potential (PET-OMat) chose its cut and starting positions, from which r²SCAN+rVV10 relaxed it, with its middle held. A reconstruction may have been missed.", "The remaining notes are on the crystal's structure and ground state.", "The ground state's two gaps alone don't show whether spin–orbit coupling has inverted the bands.", "Without spin–orbit coupling, the gap in r²SCAN+rVV10 of a compound of Pb, Bi or Po can be far wider than the real one, as it is in PbTe and Bi₂Te₃.", "With spin–orbit coupling a gap in r²SCAN+rVV10 is usually too narrow, unless the bands are inverted, so it needn't be nearer the real one than the gap without."], "caution": "Some of these results are doubtful; see the notes after them.", "values": {"surface_energy_J_per_m2": 0.37, "ionisation_energy_eV": 2.84, "electron_affinity_eV": 2.19, "ionisation_energy_hse06_eV": 2.92, "electron_affinity_hse06_eV": 2.05, "gap_at_face_eV": 0.65, "tensile_surface_stress_averaged_over_directions_N_per_m": 0.4, "outer_atoms_move_out_from_slab_middle_A": {"Ba": -0.07}}, "structure": {"cell": {"a": 4.935, "c": 17.82}, "sites": [["Ba", "4e", 0, 0, 0.1639], ["Ca", "4c", 0, 0.5, 0], ["Bi", "4e", 0, 0, 0.372], ["O", "2a", 0, 0, 0]], "relaxed_in": "r²SCAN+rVV10", "starting_structure": "a calculated one, made by putting other elements into a structure from the Materials Project or the Crystallography Open Database and relaxing it with the learned potential PET-OMat", "slab": {"atoms": 21, "thickness_A": 26.7, "surface_cell": {"a": 4.93, "b": 4.93, "gamma": 90.0}}}, "ground_state": {"method": "r²SCAN+rVV10", "program": "dft", "energy_above_hull_meV_per_atom": 0, "magnetic_order": "none"}, "notes_on_the_results": {"notes": ["The values leave out spin–orbit coupling, which takes the crystal's gap from 0.65 to 0.10 eV, and can move both band edges. If it inverts the bands, the real face may have states that cross the gap."]}, "run_times": {"this_property": ["The learned potential PET-OMat, first guess at the structure, which DFT may not use (7 atoms): 8 s on 4 vCPUs (AMD EPYC).", "The learned potential PET-OMat, screening and relaxations of candidate slabs, 3 runs (at most 128 atoms): from 45 s (1 face) to 2.4 min (13 faces) on 16 vCPUs (AMD EPYC), summing to 4.0 min.", "r²SCAN+rVV10 relaxation in a fixed cell, 8 runs (cell with vacuum): from 7 s (21 atoms, 25 k-points, 2 steps) to 7.7 min (105 atoms, 12 k-points, 7 steps) on 16 vCPUs, summing to 16 min.", "r²SCAN+rVV10 single point, 4 runs: from 10 s (7 atoms, 144 k-points) to 25 s (21 atoms, 36 k-points, cell with vacuum) on 4 vCPUs (AMD EPYC), summing to 65 s.", "r²SCAN+rVV10 single point, 8 runs: from 15 s (35 atoms, 10 k-points, cell with vacuum) to 4.4 min (105 atoms, 20 k-points, cell with vacuum) on 16 vCPUs, summing to 12 min.", "r²SCAN+rVV10 single point with band energies, 2 runs (cell with vacuum): 14 s (21 atoms, 36 k-points, bands at 17 k-points) and 7.2 min (105 atoms, 20 k-points, bands at 12 k-points) on 16 vCPUs (AMD EPYC).", "r²SCAN+rVV10 single point with band energies, 2 runs (7 atoms, bands at 1 k-point): 6 s (64 k-points) and 8 s (147 k-points) on 4 vCPUs (AMD EPYC).", "HSE06 single point (7 atoms, 64 k-points): 12 s on 16 vCPUs (AMD EPYC).", "HSE06 single point, 3 runs (cell with vacuum): from 17 s (14 atoms, 16 k-points) to 5.8 min (70 atoms, 4 k-points) on 16 vCPUs (AMD EPYC), summing to 8.3 min.", "Together these used 13 vCPU-hours.", "These runs were for 3 cuts of its faces together."]}}